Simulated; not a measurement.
{"material": "P-31m Ta₂N(11-2-1) on Cmcm TiSi₂(010)", "family": "joints between two conductors", "design": {"substrate": "TiSi2 Cmcm", "film": "Ta2N", "fit": 1}, "method": "One abrupt interface between two stoichiometric slabs in vacuum, at 0 K, with the film strained to the substrate. Indices are on the axes of each space group's standard setting. Each crystal was relaxed beforehand in r²SCAN+rVV10 in VASP. The learned potential PET-MAD ranked its faces and endings, and with D3 chose the arrangement, and but for magnetic metals and some other magnets set the film's thinning and inner displacements and each slab's far face, which DFT holds as they are. r²SCAN+rVV10 in our DFT code (PAW, 480 eV, dipole correction) relaxed up to 6 Å on each side of the interface, and the same atoms of each slab alone, for up to three pairs of endings. The values are those of the pair with the highest work of separation less the cost of its two cuts, which is the potential's less what the bare slabs gain in DFT.", "check_against_measurements": {"summary": "The works were compared with published values for 30 pairs. The 6 pairs of solid elements, whose values rest on estimated surface energies, were 0.27 J/m² off (root mean square), but the 24 of a metal on a carbide, nitride or boride, mostly measured as liquid drops and then raised by 28% (the median by which the solid metals' calculated surface energies exceed their liquids' measured surface tensions), were 1.3 J/m² too high on average, and their differences hardly beat predicting none (1.15 against 1.26 J/m²). The work functions of 41 faces, nearly all of elements, were 0.31 eV off, and 0.11 eV too low on average. Works between other compounds, and the distance, are unchecked. About a fifth of the library was added after this comparison: most of its magnets, ordered alloys and semimetals, every crystal of over 24 atoms, and those with Pr, Nd or a noble gas.", "properties": {"work of separation": {"bar": "missed, with an error in a change of 1.18 J/m², against a bar of 0.45 and 1.44 for predicting no change", "least_change_taken_as_resolved": "1.45 J/m²"}, "contact potential": {"bar": "missed, with an error in a change of 0.41 eV, against a bar of 0.30 and 0.82 for predicting no change", "least_change_taken_as_resolved": "0.45 eV"}}}, "warnings": ["Nothing tests how far the two crystals would react in time, or whether this interface could be grown. Other faces, endings or oxygen contents can give very different values."], "caution": "Some of these results are doubtful; see the notes after them.", "substrate": {"formula": "TiSi2", "space_group": "Cmcm", "lattice_lengths_A": [3.522, 13.501, 3.563], "face": "(010)", "cells_in_the_ending": 1, "outer_planes_before_relaxing": "Si, Ti at 0.6 Å, Si₂ at 2.6 Å", "on_the_relaxed_bare_face": "each element's outermost atom lies at a depth of 0.0 Å for Si and 0.4 Å for Ti", "bare_work_function_eV": 4.22}, "film": {"formula": "Ta2N", "space_group": "P-31m", "lattice_lengths_A": [5.279, 5.279, 4.923], "face": "(11-2-1)", "cells_in_the_ending": 1, "outer_planes_before_relaxing": "Ta₃N₂, Ta₃ at 0.4 Å, N at 1.3 Å, Ta₃N₂ at 2.4 Å", "on_the_relaxed_bare_face": "each element's outermost atom lies at a depth of 0.0 Å for N and 0.2 Å for Ta", "note": "The lattice lengths are the unstrained crystal's, and the bare levels the strained film's.", "bare_work_function_eV": 4.3}, "fit": "2 cells of Ta₂N(11-2-1) on 8 of TiSi₂(010), with [2-1-13] along [001], in 100.4 Å² and 186 atoms; the film is strained by +1.8% and −3.5% in the plane and +0.8% along its normal", "values": {"work_of_separation_J_per_m2": 3.58, "shortest_distance_across_A": 2.48, "contact_potential_eV": 0.07}, "standard_errors": {}, "definitions": {"work_of_separation_J_per_m2": "The energy to part the interface into two relaxed slabs, with the film still strained.", "shortest_distance_across_A": "The shortest distance between an atom of the substrate and one of the film.", "contact_potential_eV": "The film's work function less the substrate's, on the bare faces that join."}, "search": ["the learned potential PET-MAD, with D3's dispersion, relaxed 48 placings of 6 pairs of endings, and has a work of separation of 4.15 J/m² for this one", "TiSi₂ ends, before relaxing and in one cell of its face, in Si, Ti at 0.6 Å, Si₂ at 2.6 Å", "Ta₂N ends, before relaxing and in one cell of its face, in Ta₃N₂, Ta₃ at 0.4 Å, N at 1.3 Å, Ta₃N₂ at 2.4 Å"], "other_endings": ["in the same DFT with TiSi₂ ending in Ti, Si at 0.6 Å, Si at 2.2 Å, Ti at 2.8 Å, which ranks 0.17 J/m² behind: contact potential +0.41 eV and work of separation 3.56 J/m², with a bare work function of 3.88 eV for TiSi₂ and N–Ti nearest across (its joined cell's furthest atom, of Si, moved 1.37 Å; less sure, for a rearranged joined cell)", "in the same DFT with TiSi₂ ending in Si₂, Ti at 2.0 Å, Si at 2.6 Å, which ranks 0.18 J/m² behind: contact potential −0.99 eV and work of separation 3.53 J/m², with a bare work function of 5.29 eV for TiSi₂ and Ta–Si nearest across (its joined cell's furthest atom, of Si, moved 0.54 Å)"], "bonding": "shortest distance across 2.48 Å (Ta–Si, the film's atom first); contacts within 1.17 times their covalent radii and 0.7 Å of both atoms' shortest: Ta–Si 21.9 per nm² at 2.48–3.02 Å, N–Ti 1.0 per nm² at 2.68 Å, Ta–Ti 12.0 per nm² at 2.82–3.25 Å", "structure": {"cell_A": [[0.0, 7.127, 0.0], [-14.09, -3.563, 0.0], [0.0, 0.0, 38.4]], "symbols": "Si Ti Si Si Ti Si Si Ti Si Si Ti Si Si Ti Si Si Ti Si Si Ti Si Si Ti Si Si Ti Si Si Ti Si Si Ti Si Si Ti Si Si Ti Si Si Ti Si Si Ti Si Si Ti Si Si Ti Si Si Ti Si Si Ti Si Si Ti Si Si Ti Si Si Ti Si Si Ti Si Si Ti Si Si Ti Si Si Ti Si Si Ti Si Si Ti Si Si Ti Si Si Ti Si Si Ti Si Si Ti Si N Ta Ta Ta N N Ta Ta Ta N Ta Ta Ta N N Ta Ta Ta N Ta Ta Ta N N Ta Ta Ta N Ta Ta Ta N N Ta Ta Ta N Ta Ta Ta N N Ta Ta Ta N Ta Ta Ta N N Ta Ta Ta N Ta Ta Ta N N Ta Ta Ta N Ta Ta Ta N N Ta Ta Ta N Ta Ta Ta N N Ta Ta Ta N Ta Ta Ta N N Ta Ta Ta", "substrate_atoms": 96, "positions_from_the_learned_potential_A": [[-8.81, 0.89, 7.02], [-10.57, 2.67, 7.61], [-10.57, 0.89, 9.56], [-8.8, 2.67, 9.58], [-8.81, 0.89, 11.58], [-10.57, 2.67, 12.15], [-7.04, 0.89, 13.73], [-8.82, 2.68, 14.33], [-8.82, 0.89, 16.28], [-10.56, 2.69, 16.39], [-10.53, 0.96, 18.4], [-8.49, 2.6, 19.02], [-8.81, 4.45, 7.02], [-10.57, -0.89, 7.61], [-10.57, -2.67, 9.56], [-8.8, -0.89, 9.58], [-8.81, 4.45, 11.58], [-10.57, -0.89, 12.15], [-7.04, 4.45, 13.73], [-8.84, -0.9, 14.32], [-8.8, 4.45, 16.32], [-10.57, -0.87, 16.42], [-10.52, 4.46, 18.4], [-8.74, -0.89, 18.69], [-5.28, 0.89, 7.02], [-7.04, 2.67, 7.61], [-7.04, 0.89, 9.56], [-5.28, 2.67, 9.58], [-5.28, 0.89, 11.58], [-7.04, 2.67, 12.15], [-3.52, 0.89, 13.73], [-5.29, 2.69, 14.23], [-5.29, 0.9, 16.13], [-7.03, 2.66, 16.28], [-7.01, 0.81, 18.08], [-5.31, 1.65, 19.66], [-5.28, 4.45, 7.02], [-7.04, -0.89, 7.61], [-7.04, 4.46, 9.56], [-5.28, -0.89, 9.58], [-5.28, 4.45, 11.58], [-7.04, -0.89, 12.15], [-3.52, 4.45, 13.73], [-5.27, -0.92, 14.26], [-5.27, 4.41, 16.22], [-7.05, -0.92, 16.18], [-6.96, 4.43, 18.21], [-5.28, -0.94, 18.16], [-1.76, 0.89, 7.02], [-3.52, 2.67, 7.61], [-3.52, 0.89, 9.56], [-1.76, 2.67, 9.58], [-1.76, 0.89, 11.58], [-3.52, 2.67, 12.15], [-0.0, 0.89, 13.73], [-1.75, 2.68, 14.34], [-1.76, 0.91, 16.28], [-3.54, 2.69, 16.26], [-3.63, 0.83, 18.06], [-1.88, 2.57, 18.6], [-1.76, 4.45, 7.02], [-3.52, 6.23, 7.61], [-3.52, 4.46, 9.56], [-1.76, 6.24, 9.58], [-1.76, 4.45, 11.58], [-3.52, 6.24, 12.15], [-0.0, 4.45, 13.73], [-1.73, 6.23, 14.3], [-1.75, 4.47, 16.33], [-3.5, 6.21, 16.2], [-3.54, 4.48, 18.26], [-1.95, 6.39, 19.04], [-12.33, -2.67, 7.02], [-14.09, -0.89, 7.61], [-14.09, -2.67, 9.56], [-12.33, -0.89, 9.58], [-12.33, -2.67, 11.58], [-14.09, -0.89, 12.15], [-10.57, -2.67, 13.73], [-12.33, -0.88, 14.39], [-12.31, -2.66, 16.38], [-14.08, -0.87, 16.4], [-0.01, 0.9, 18.36], [-12.4, -0.82, 19.0], [-12.33, 0.89, 7.02], [-14.09, 2.67, 7.61], [-14.09, 0.89, 9.56], [-12.33, 2.67, 9.58], [-12.33, 0.89, 11.58], [-14.09, 2.67, 12.15], [-10.57, 0.89, 13.73], [-12.33, 2.68, 14.38], [-12.34, 0.93, 16.4], [-0.01, 6.27, 16.39], [-0.12, 4.56, 18.41], [-12.32, 2.86, 19.37], [-14.01, -1.97, 31.38], [-5.83, 1.97, 30.54], [-1.09, 5.48, 30.44], [-3.46, 3.7, 30.46], [-6.04, -0.16, 30.56], [-3.68, 1.63, 30.59], [-3.93, -0.45, 30.14], [-1.56, 1.32, 30.26], [-6.24, 4.87, 30.25], [-2.72, 5.15, 29.18], [-1.48, 3.6, 28.29], [-3.8, 1.78, 28.25], [-6.15, 0.01, 28.25], [-1.67, 1.5, 28.09], [-6.4, 5.03, 28.08], [-13.63, -2.43, 27.91], [-4.29, 4.75, 27.87], [-1.92, 6.54, 27.87], [-5.41, 1.44, 26.89], [-4.22, -0.05, 25.91], [-6.55, 5.27, 25.91], [-1.85, 1.71, 25.92], [-4.43, 4.98, 25.7], [-2.1, -0.38, 25.7], [-2.31, 4.64, 25.54], [-14.06, 2.87, 25.54], [-4.67, 2.88, 25.52], [-1.09, 3.13, 24.58], [-14.01, -1.94, 23.54], [-2.25, -0.15, 23.52], [-4.6, 5.26, 23.54], [-0.11, 6.66, 23.34], [-4.84, 3.11, 23.38], [-5.02, 0.99, 23.11], [-2.7, 2.79, 23.25], [-0.35, 4.56, 23.23], [-3.82, -0.48, 22.06], [-2.58, 5.1, 21.24], [-4.95, 3.47, 21.29], [-0.27, 6.77, 21.14], [-2.81, 3.05, 21.15], [-0.46, 4.68, 21.02], [-0.65, 2.63, 20.91], [-5.47, -0.87, 20.7], [-3.0, 1.04, 20.78], [-6.96, 3.38, 31.38], [-12.87, 3.75, 30.54], [-8.14, 0.14, 30.44], [-10.51, -1.65, 30.46], [-13.08, 1.62, 30.56], [-10.73, 3.41, 30.59], [-10.97, 1.33, 30.14], [-8.6, 3.1, 30.26], [-13.28, -0.48, 30.25], [-9.76, -0.19, 29.18], [-8.52, -1.75, 28.29], [-10.85, 3.56, 28.25], [-13.19, 1.79, 28.25], [-8.71, 3.28, 28.09], [-13.45, -0.31, 28.08], [-6.59, 2.91, 27.91], [-11.34, -0.59, 27.87], [-8.97, 1.2, 27.87], [-12.45, 3.22, 26.89], [-11.26, 1.73, 25.91], [-13.6, -0.08, 25.91], [-8.9, 3.49, 25.92], [-11.47, -0.38, 25.73], [-9.14, 1.39, 25.72], [-9.35, -0.72, 25.54], [-7.0, 1.09, 25.53], [-11.71, -2.49, 25.53], [-8.16, 4.92, 24.56], [-6.96, 3.43, 23.57], [-9.28, 1.57, 23.57], [-11.62, -0.23, 23.59], [-7.14, 1.33, 23.34], [-11.9, -2.32, 23.35], [-12.08, 2.69, 23.25], [-9.77, 4.53, 23.23], [-7.38, -0.77, 23.22], [-10.85, 1.17, 22.24], [-9.7, -0.36, 21.21], [-12.07, -2.19, 21.17], [-7.37, 1.52, 21.2], [-9.96, -2.43, 21.05], [-7.54, -0.59, 21.11], [-7.89, 4.49, 20.86], [-12.47, 0.82, 20.95], [-10.17, 2.63, 20.92]], "relaxed_positions_A": [[-8.81, 0.89, 7.02], [-10.57, 2.67, 7.61], [-10.57, 0.89, 9.56], [-8.8, 2.67, 9.58], [-8.81, 0.89, 11.58], [-10.57, 2.67, 12.15], [-7.04, 0.89, 13.73], [-8.82, 2.68, 14.31], [-8.83, 0.89, 16.29], [-10.56, 2.68, 16.4], [-10.52, 0.91, 18.4], [-8.52, 2.59, 19.05], [-8.81, 4.45, 7.02], [-10.57, -0.89, 7.61], [-10.57, -2.67, 9.56], [-8.8, -0.89, 9.58], [-8.81, 4.45, 11.58], [-10.57, -0.89, 12.15], [-7.04, 4.45, 13.73], [-8.83, -0.9, 14.29], [-8.81, 4.44, 16.32], [-10.57, -0.89, 16.4], [-10.49, 4.45, 18.42], [-8.72, -0.89, 18.75], [-5.28, 0.89, 7.02], [-7.04, 2.67, 7.61], [-7.04, 0.89, 9.56], [-5.28, 2.67, 9.58], [-5.28, 0.89, 11.58], [-7.04, 2.67, 12.15], [-3.52, 0.89, 13.73], [-5.28, 2.69, 14.22], [-5.29, 0.9, 16.15], [-7.03, 2.66, 16.29], [-7.01, 0.81, 18.07], [-5.32, 1.58, 19.71], [-5.28, 4.45, 7.02], [-7.04, -0.89, 7.61], [-7.04, 4.46, 9.56], [-5.28, -0.89, 9.58], [-5.28, 4.45, 11.58], [-7.04, -0.89, 12.15], [-3.52, 4.45, 13.73], [-5.28, -0.91, 14.24], [-5.27, 4.43, 16.23], [-7.06, -0.91, 16.19], [-6.99, 4.46, 18.23], [-5.29, -0.93, 18.19], [-1.76, 0.89, 7.02], [-3.52, 2.67, 7.61], [-3.52, 0.89, 9.56], [-1.76, 2.67, 9.58], [-1.76, 0.89, 11.58], [-3.52, 2.67, 12.15], [0.0, 0.89, 13.73], [-1.76, 2.68, 14.32], [-1.75, 0.9, 16.29], [-3.55, 2.69, 16.28], [-3.61, 0.84, 18.08], [-1.92, 2.6, 18.67], [-1.76, 4.45, 7.02], [-3.52, 6.23, 7.61], [-3.52, 4.46, 9.56], [-1.76, 6.24, 9.58], [-1.76, 4.45, 11.58], [-3.52, 6.24, 12.15], [0.0, 4.45, 13.73], [-1.74, 6.23, 14.28], [-1.75, 4.47, 16.33], [-3.5, 6.22, 16.21], [-3.52, 4.52, 18.24], [-1.93, 6.38, 19.09], [-12.33, -2.67, 7.02], [-14.09, -0.89, 7.61], [-14.09, -2.67, 9.56], [-12.33, -0.89, 9.58], [-12.33, -2.67, 11.58], [-14.09, -0.89, 12.15], [-10.57, -2.67, 13.73], [-12.33, -0.89, 14.37], [-12.32, -2.67, 16.4], [-14.1, -0.88, 16.39], [-0.03, 0.9, 18.4], [-12.42, -0.83, 19.05], [-12.33, 0.89, 7.02], [-14.09, 2.67, 7.61], [-14.09, 0.89, 9.56], [-12.33, 2.67, 9.58], [-12.33, 0.89, 11.58], [-14.09, 2.67, 12.15], [-10.57, 0.89, 13.73], [-12.33, 2.67, 14.37], [-12.33, 0.91, 16.42], [-0.0, 6.25, 16.4], [-0.12, 4.54, 18.44], [-12.31, 2.83, 19.41], [-13.98, -1.93, 31.42], [-5.81, 2.0, 30.57], [-1.07, 5.52, 30.48], [-3.44, 3.73, 30.49], [-6.01, -0.12, 30.6], [-3.66, 1.66, 30.62], [-3.9, -0.41, 30.18], [-1.53, 1.35, 30.3], [-6.21, 4.91, 30.28], [-2.69, 5.19, 29.22], [-1.45, 3.63, 28.33], [-3.78, 1.81, 28.28], [-6.12, 0.04, 28.28], [-1.64, 1.53, 28.12], [-6.38, 5.07, 28.12], [-13.61, -2.4, 27.95], [-4.27, 4.79, 27.91], [-1.9, 6.58, 27.9], [-5.38, 1.48, 26.92], [-4.19, -0.01, 25.94], [-6.53, 5.3, 25.94], [-1.83, 1.75, 25.95], [-4.4, 5.01, 25.73], [-2.08, -0.35, 25.72], [-2.29, 4.67, 25.62], [-14.04, 2.9, 25.59], [-4.65, 2.91, 25.57], [-1.07, 3.15, 24.62], [-13.97, -1.92, 23.58], [-2.24, -0.14, 23.55], [-4.6, 5.25, 23.59], [-0.11, 6.68, 23.39], [-4.83, 3.11, 23.43], [-5.01, 0.98, 23.21], [-2.7, 2.78, 23.3], [-0.37, 4.57, 23.27], [-3.82, -0.51, 22.11], [-2.56, 5.06, 21.26], [-4.94, 3.43, 21.32], [-0.26, 6.76, 21.2], [-2.81, 3.01, 21.23], [-0.46, 4.66, 21.09], [-0.65, 2.61, 20.97], [-5.47, -0.9, 20.74], [-2.98, 1.0, 20.85], [-6.94, 3.41, 31.42], [-12.85, 3.79, 30.57], [-8.11, 0.17, 30.48], [-10.48, -1.61, 30.49], [-13.06, 1.66, 30.6], [-10.7, 3.45, 30.62], [-10.95, 1.37, 30.18], [-8.58, 3.13, 30.3], [-13.26, -0.44, 30.28], [-9.74, -0.16, 29.22], [-8.5, -1.71, 28.33], [-10.82, 3.6, 28.28], [-13.17, 1.82, 28.28], [-8.69, 3.31, 28.12], [-13.42, -0.28, 28.12], [-6.56, 2.95, 27.95], [-11.31, -0.56, 27.91], [-8.94, 1.23, 27.9], [-12.43, 3.26, 26.92], [-11.24, 1.77, 25.94], [-13.57, -0.04, 25.94], [-8.87, 3.53, 25.95], [-11.45, -0.35, 25.76], [-9.11, 1.41, 25.75], [-9.33, -0.7, 25.6], [-6.99, 1.1, 25.58], [-11.69, -2.46, 25.58], [-8.14, 4.94, 24.59], [-6.94, 3.43, 23.62], [-9.27, 1.61, 23.61], [-11.59, -0.22, 23.63], [-7.13, 1.34, 23.4], [-11.88, -2.32, 23.39], [-12.08, 2.7, 23.32], [-9.75, 4.53, 23.26], [-7.36, -0.77, 23.24], [-10.83, 1.16, 22.29], [-9.67, -0.36, 21.27], [-12.04, -2.2, 21.21], [-7.37, 1.52, 21.24], [-9.95, -2.43, 21.07], [-7.52, -0.59, 21.16], [-7.87, 4.47, 20.91], [-12.46, 0.82, 21.0], [-10.2, 2.62, 20.96]], "largest_force_eV_per_A": 0.056}, "notes_on_the_results": {"warnings": ["The joined cell has rearranged, moving an atom of Si in TiSi₂ by 1.4 Å, and another search could end elsewhere.", "The crystals have begun to react or mix, and the values include that. These atoms have lost at least half of their shortest bonds to their own crystal, and are bonded to the other: 1 Si of TiSi₂ (from Ti to Ta)."]}, "run_times": ["structure search with the learned potential PET-MAD and D3 (186 atoms): 715 s on 16 vCPUs (AMD EPYC).", "r²SCAN+rVV10 relaxation of a slab in our DFT code, 7 runs (90 to 186 atoms): 149 to 1,144 s each on 16 vCPUs (AMD EPYC, Intel Xeon).", "r²SCAN+rVV10 single point of a slab in our DFT code, 7 runs (90 to 186 atoms): 65 to 843 s each on 16 vCPUs (AMD EPYC, Intel Xeon)."]}